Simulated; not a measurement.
{"formula": "Ti2FeCoSb2", "space_group": "P-4m2", "property": "relaxed structure and formation energy", "method": {"name": "r²SCAN", "program": "dft", "known_error": "On magnetic metals in our tests, it missed measured formation enthalpies by 0.08 eV per atom and volumes by 2% on average. Its competing phases and elements may have used any of our builds. Put on one zero, their energies agreed within 0.13 meV per atom in nine of ten, but about one magnetic run in fifty ended in another state."}, "notes": ["A learned potential took the relaxation's first steps, and DFT finished it. No distortion of lower symmetry was looked for, except any that an order of spins or orbitals brings, so the crystal may be unstable against one.", "The values with spin–orbit coupling rest on a further run, with no atom moved and the spins started along c. All the others leave it out.", "The hull is built from a list of measured and predicted phases of these elements, in the same method. Most of those were relaxed by a learned potential and then loosely by DFT, which in a few left the potential's cell as it was.", "In our tests the cohesive energies of 22 transition metals missed by 0.4 eV per atom on average, and a compound carries its elements' errors in proportion.", "The states at the Fermi level are averaged over about 0.1 eV.", "Our list of phases has no other structure of this formula, so none was compared.", "r²SCAN puts the magnetic metals Cr, Fe and Co too low in energy beside many of their compounds, so one that has been made can seem unstable, most of all where that element is among its competing phases. In our tests, the formation energies of CoSb, Co₂P, Zr₂Co, HfCo₂, FeGe, FeSi and Cr₃Si lay about 0.1 to 0.2 eV per atom above measured ones, but those of Pt's alloys with Cr or Fe (CrPt₃, FePt, FePt₃ and Fe₃Pt) lay about as far below.", "r²SCAN can give a metal moments that are too large, or that the real one lacks, and can choose the wrong order."], "structure": {"cell": {"a": 4.178, "c": 5.93}, "sites": [["Ti", "2g", 0, 0.5, 0.2562], ["Fe", "1a", 0, 0, 0], ["Co", "1c", 0.5, 0.5, 0.5], ["Sb", "2g", 0, 0.5, 0.7517]], "relaxed_in": "r²SCAN", "before_relaxation": {"source": "a calculated one from the Open Quantum Materials Database", "space_group": "P-4m2", "cell": {"a": 4.177, "c": 5.904}, "sites": [["Ti", "2g", 0, 0.5, 0.25], ["Fe", "1a", 0, 0, 0], ["Co", "1c", 0.5, 0.5, 0.5], ["Sb", "2g", 0, 0.5, 0.7505]]}}, "values": {"formation_energy_eV_per_atom": -0.49, "energy_above_hull_meV_per_atom": 28, "cohesive_energy_eV_per_atom": 4.47, "band_gap_eV": 0.0, "states_at_fermi_level_per_eV_per_atom": 0.33, "unenhanced_sommerfeld_coefficient_mJ_per_K2_per_mol_of_atoms": 0.79, "density_g_per_cm3": 7.28, "volume_Å3_per_atom": 17.25, "magnetic_order": "antiferromagnetic", "kind_of_order_is_decided_in_this_method": true, "net_moment_μB_per_formula_unit": 0.0, "formation_energy_with_spin_orbit_eV_per_atom": -0.488, "band_gap_with_spin_orbit_eV": 0.0, "states_at_fermi_level_with_spin_orbit_per_eV_per_atom": 0.33, "dimensions_of_bonding": 3, "is_polar": false, "nearest_neighbours_Å": {"Ti–Co": 2.54, "Fe–Sb": 2.56}, "neighbours": {"Ti": "2 Co at 2.54 Å, 2 Fe at 2.58 Å and 6 Sb (1 at 2.94, 4 at 2.95 and 1 at 2.99 Å)", "Fe": "4 Sb at 2.56 Å and 4 Ti at 2.58 Å", "Co": "4 Ti at 2.54 Å and 4 Sb at 2.57 Å", "Sb": "2 Fe at 2.56 Å, 2 Co at 2.57 Å and 6 Ti (1 at 2.94, 4 at 2.95 and 1 at 2.99 Å)"}, "lowest_mixture_of_other_formulas": [{"formula": "TiCoSb", "space_group": "F-43m", "share_of_atoms": 0.5, "formation_energy_eV_per_atom": -0.658, "structure_is_from": "the Materials Project"}, {"formula": "TiSb", "space_group": "P6_3/mmc", "share_of_atoms": 0.333, "formation_energy_eV_per_atom": -0.567, "structure_is_from": "the Materials Project"}, {"formula": "Fe", "share_of_atoms": 0.167}], "energy_above_that_mixture_meV_per_atom": 28}, "notes_on_the_results": {"notes": ["The formation energy is relative to ω-Ti (lower in r²SCAN than its usual form), ferromagnetic bcc Fe, ferromagnetic fcc Co (lower in r²SCAN than its usual form) and rhombohedral Sb."]}, "run_times": {"relaxation_and_ground_state": ["The learned potential PET-OMat, first guess at the structure, which DFT may not use (6 atoms): 14 s on 4 vCPUs (AMD EPYC).", "r²SCAN single point, 5 runs (6 atoms, spin-polarised): from 24 s (96 k-points) to 68 s (392 k-points, light settings) on 4 vCPUs, summing to 3.9 min.", "r²SCAN relaxation, 2 runs (spin-polarised): 15 s (6 atoms, 392 k-points, 5 steps) and 20 s (12 atoms, 196 k-points, 4 steps) on 16 vCPUs.", "r²SCAN single point, 10 runs: from 7 s (6 atoms, 490 k-points, light settings) to 46 s (6 atoms, 864 k-points, spin-polarised) on 4 vCPUs, summing to 4.3 min.", "r²SCAN single point, 6 runs (spin-polarised): from 14 s (12 atoms, 250 k-points, light settings) to 36 s (24 atoms, 128 k-points, light settings) on 16 vCPUs, summing to 2.3 min.", "r²SCAN single point with band energies (12 atoms, 432 k-points, bands at 121 k-points, spin-polarised): 33 s on 16 vCPUs (AMD EPYC).", "r²SCAN single point with density of states (12 atoms, 147 k-points, 1,176-point k-mesh for the density of states, spin-polarised): 27 s on 16 vCPUs (AMD EPYC).", "r²SCAN+SOC single point with density of states (12 atoms, 147 k-points, 1,176-point k-mesh for the density of states): 62 s on 16 vCPUs (AMD EPYC).", "Together these used 1.9 vCPU-hours."]}}